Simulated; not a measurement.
{"formula": "RbBiCr2O8", "space_group": "Pnna", "property": "Bader charges", "method": {"name": "r²SCAN, with Bader's analysis of the density", "program": "our DFT code", "known_error": "In our tests on over 100 crystals, our DFT code's and VASP's mean charges of an element differed by 0.01 e in the median, and by about 0.3 e at most, in perchlorates, where our DFT code's match a calculation with all the electrons."}, "notes": ["Sites are numbered by element in the order of the structure's list, and are given only where an element's atoms differ by 0.05 e or more.", "A Bader charge is not an oxidation state: in a salt it's usually smaller, and in an alloy it also counts how the atoms share the space.", "Our own script averages the atoms' charges, and gives any maximum of the density on a bond between two like atoms of a non-metal or metalloid to those atoms.", "The values leave out spin–orbit coupling.", "The remaining notes are on the crystal's structure and ground state.", "With spin–orbit coupling a gap in r²SCAN is usually too narrow, so it needn't be nearer the real one than the gap without."], "caution": "The crystal's structure or ground state is in some doubt; see the notes after the results.", "structure": {"cell": {"a": 10.056, "b": 13.079, "c": 5.707}, "sites": [["Rb", "4d", 0.0797, 0.25, 0.25], ["Bi", "4c", 0.25, 0, 0.7067], ["Cr", "8e", 0.0846, 0.5849, 0.2668], ["O", "8e", 0.0752, 0.1138, 0.7919], ["O", "8e", 0.0993, 0.0324, 0.315], ["O", "8e", 0.1547, 0.6531, 0.0633], ["O", "8e", 0.1597, 0.6007, 0.5278]], "relaxed_in": "r²SCAN", "starting_structure": "a measured one from the Crystallography Open Database"}, "values": {"mean_charges_e": {"Rb": 0.92, "Bi": 2.14, "Cr": 2.18, "O": -0.93}, "charges_of_unlike_sites_e": {"O1": -0.96, "O2": -0.87, "O3": -0.88, "O4": -1.0}, "mean_basin_volumes_Å3": {"Rb": 26.5, "Bi": 16.8, "Cr": 7.0, "O": 16.0}}, "ground_state": {"method": "r²SCAN", "program": "our DFT code", "energy_above_hull_meV_per_atom": 0, "magnetic_order": "none"}, "notes_on_the_results": {"notes": ["The remaining notes are on the crystal's structure and ground state.", "The ground state's band edges weren't searched for again with spin–orbit coupling, so its gap with that may be too wide.", "Without spin–orbit coupling, a wide gap in r²SCAN of an oxide of Bi is typically within about 10% of the measured edge of absorption."]}, "run_times": {"this_property": ["Our DFT code, r²SCAN single point with Bader charges (48 atoms, 60 k-points): 36 s on 16 vCPUs (AMD EPYC)."]}}